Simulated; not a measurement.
{"formula": "Ti2RhIrAs2", "space_group": "Pm", "property": "point defect", "of": {"defect": "C on As's site", "site": ["As", "1b", 0.1239, 0.5, 0.875]}, "method": {"name": "DD-RSH-CAM supercell at one k-point, with the atoms held where r²SCAN left them after a search in PBEsol, and corrected for its size", "program": "VASP 6.6.1, with our DFT code for the band gap and the permittivities, and pydefect 0.10.1 for the correction", "known_error": "Four deep acceptors' levels were 0.4 to 1.2 eV deeper than measured."}, "notes": ["Only the nearest neighbours are listed, so longer bonds may be left out.", "The remaining notes are on the crystal's structure and ground state.", "The gap in r²SCAN is typically 20 to 30% too narrow, by our tests."], "structure": {"cell": {"a": 7.2, "b": 4.158, "c": 13.784, "beta": 100.03}, "sites": [["Ti", "1a", 0, 0, 0], ["Ti", "1a", 0.2481, 0, 0.7498], ["Ti", "1a", 0.4985, 0, 0.5006], ["Ti", "1a", 0.7496, 0, 0.2486], ["Ti", "1b", 0.0017, 0.5, 0.5008], ["Ti", "1b", 0.2491, 0.5, 0.2484], ["Ti", "1b", 0.4999, 0.5, 0.0008], ["Ti", "1b", 0.7517, 0.5, 0.751], ["Rh", "1a", 0.187, 0, 0.5628], ["Rh", "1a", 0.6875, 0, 0.0615], ["Rh", "1a", 0.9373, 0, 0.8132], ["Rh", "1b", 0.1865, 0.5, 0.0616], ["Ir", "1a", 0.4375, 0, 0.3124], ["Ir", "1b", 0.4377, 0.5, 0.813], ["Ir", "1b", 0.688, 0.5, 0.5627], ["Ir", "1b", 0.9373, 0.5, 0.3127], ["As", "1a", 0.1251, 0, 0.3755], ["As", "1a", 0.3745, 0, 0.1239], ["As", "1a", 0.6256, 0, 0.8752], ["As", "1a", 0.8759, 0, 0.6259], ["As", "1b", 0.1239, 0.5, 0.875], ["As", "1b", 0.374, 0.5, 0.625], ["As", "1b", 0.6247, 0.5, 0.375], ["As", "1b", 0.8744, 0.5, 0.1241]], "relaxed_in": "r²SCAN", "starting_structure": "a calculated one from the Open Quantum Materials Database"}, "values": {"host_band_gap_eV": 1.56, "stable_charges": [1, -1], "further_charges_may_be_stable": true, "transition_levels": [{"charges": "+1/-1", "above_valence_band_eV": 0.25, "below_conduction_band_eV": 1.31}]}, "ground_state": {"method": "r²SCAN", "program": "our DFT code", "energy_above_hull_meV_per_atom": 0, "magnetic_order": "none"}, "notes_on_the_results": {"notes": ["Charges from +1 to −1 were calculated, in a supercell of 96 atoms whose images lie 11.0 Å apart. There, at one mean-value k-point, away from Γ, VASP relaxed ten defect structures with PBEsol, and then, with r²SCAN, the best at each charge that the defect held. A relaxation stops, often at its first step in the second functional, once it is predicted to gain under 4 meV more in the first or 8 meV in the second, and that gain is counted. One that runs out of steps may have up to 50 meV left. The size correction (after Kumagai and Oba) uses a static permittivity of 24. Of three sites it is on the one that is lowest at a charge of −1, by 0.02 and 0.06 eV in PBEsol. Its other charges were started only there, and on another site its levels may differ. Of the eight sites that As has, only three were calculated.", "VASP then ran DD-RSH-CAM on three of the defect's structures and on the perfect cell, with the atoms held. Those are the states that were stable in r²SCAN or might become so, and the hybrid hasn't tested any other charge. The valence-band top is the perfect cell's highest level, moved by r²SCAN's step from its k-point to the true top, and the gap of 1.6 eV is DD-RSH-CAM's by our DFT code. These values leave out spin–orbit coupling, which narrows the ground state's gap by 0.10 eV. DD-RSH-CAM's share of exact exchange falls from 100% at short range to 6% at long range, which is the inverse of the crystal's electronic permittivity, and is half way between at 0.3 Å. Where a band edge is made of d levels whose shell isn't full, DD-RSH-CAM's gap can be far too wide: by 1 to 3 eV in the monoxides from MnO to NiO (Liu et al., 2020, J. Phys.: Condens. Matter 32, 015502). In our tests it is 0.7 eV too wide in TiO₂, whose shell is empty, and in LiCoO₂, whose cobalt has no moment, it is 6.5 eV where HSE06 gives 4.2.", "As the Fermi level rises through the gap, the defect's charge goes from +1 to −1. (+1/−1) lies 0.25 eV above the valence-band top and 1.31 eV below the conduction-band bottom. It takes more than one electron at once, but there the charge 0 lies 0.00 eV higher, so near that a negative U isn't shown.", "Counting from the valence-band top, the study from r²SCAN's energies, in HSE06's gap of 1.7 eV, has (+1/−1) at 0.34 eV. That puts (+1/−1) 1.38 eV below HSE06's conduction-band bottom.", "At a charge of −1, it has 3 Rh at 2.44 to 2.48 Å, 1 Ir at 2.44 Å and 6 Ti at 2.83 to 2.87 Å, where As had 3 Rh at 2.54 Å, 1 Ir at 2.55 Å and 6 Ti at 2.92 to 2.95 Å. At a charge of +1, it has 1 Ir at 2.15 Å, 2 Rh at 2.24 Å and 3 Ti at 2.54 to 2.59 Å, where As had 3 Rh at 2.54 Å, 1 Ir at 2.55 Å and 6 Ti at 2.92 to 2.95 Å (of which 3 Ti are now 3.37 to 3.44 Å away and 1 Rh is now 3.26 Å away), and lies 0.7 Å off the site."]}, "run_times": {"this_property": ["Our DFT code, r²SCAN DFPT permittivity and Born charges with their ground state (24 atoms, 70 k-points, further k-points of its own for the field's response): 2.3 min on 16 vCPUs (AMD EPYC).", "Our DFT code, RPA@r²SCAN dielectric matrix at one q-point with its ground state (24 atoms, 2 k-points, 1,695 empty bands, 150 eV screening cutoff): 70 s on 16 vCPUs (AMD EPYC).", "Our DFT code, DD-RSH-CAM single point (24 atoms, 40 k-points): 7.7 min on 32 vCPUs (Intel Xeon).", "Our DFT code, DD-RSH-CAM's screened stand-in single point with band energies (24 atoms, 40 k-points, bands at 4 k-points): 9.5 min on 32 vCPUs (Intel Xeon).", "Our DFT code, r²SCAN single point (24 atoms, 30 k-points): 29 s on 4 vCPUs (AMD EPYC).", "Our DFT code, HSE06 single point with band energies (24 atoms, 40 k-points, bands at 4 k-points): 4.5 min on 32 vCPUs (AMD EPYC).", "Our DFT code, r²SCAN single point with band energies (24 atoms, 48 k-points, bands at 4 k-points): 16 s on 16 vCPUs (AMD EPYC).", "Our DFT code, r²SCAN DFPT Γ-point phonons, permittivity and Born charges with their ground state (24 atoms, 70 k-points, further k-points of its own for the field's response): 5.5 min on 16 vCPUs (AMD EPYC).", "pydefect, finite-size charge corrections, 11 runs: 2 to 4 s each on 4 vCPUs, summing to 33 s.", "Its runs, timed or not, include those on the perfect crystal, and the semilocal search for the defect's structures."]}}